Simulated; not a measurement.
{"formula": "CdSb2H4F16", "space_group": "P-1", "property": "electric field gradients and quadrupole couplings", "method": {"name": "r²SCAN+rVV10", "program": "dft", "known_error": "In our tests on 74 crystals, 83 quadrupole couplings of various elements lay typically 10% from the measured ones, and within 25% four times in five, though small ones can be far off."}, "notes": ["The gradients are for atoms at rest. Vzz is the tensor's principal value of largest size. A coupling is the size of eQVzz/h, for the isotope's tabulated quadrupole moment Q (Stone, IAEA, INDC(NDS)-0833, 2021). A site's number counts its element's sites in the structure's order.", "Spin–orbit coupling is left out, which can move the gradients at and beside Sb. In our tests it moved some heavy elements' by next to nothing, and Bi's in Bi₂Se₃ by over half.", "Our tests had no ²H.", "The remaining notes are on the crystal's structure and ground state.", "The gap of a halide in r²SCAN+rVV10 is typically 25 to 35% too narrow, by our tests."], "values": {"sites": {"Cd": {"Vzz_1e21_V_per_m2": -5.14, "asymmetry": 0.55}, "Sb": {"Vzz_1e21_V_per_m2": -9.82, "asymmetry": 0.68, "Vzz_axis": "towards a neighbouring F", "isotope": "121Sb", "quadrupole_coupling_size_MHz": 129, "highest_NQR_line_MHz": 36.0}, "H1": {"Vzz_1e21_V_per_m2": 3.46, "asymmetry": 0.02, "isotope": "2H", "quadrupole_coupling_size_MHz": 0.239, "highest_NQR_line_MHz": 0.181}, "H2": {"Vzz_1e21_V_per_m2": 2.67, "asymmetry": 0.06, "isotope": "2H", "quadrupole_coupling_size_MHz": 0.184, "highest_NQR_line_MHz": 0.141}, "F1": {"Vzz_1e21_V_per_m2": 21.2, "asymmetry": 0.28}, "F2": {"Vzz_1e21_V_per_m2": 19.0, "asymmetry": 0.37}, "F3": {"Vzz_1e21_V_per_m2": 15.6, "asymmetry": 0.13}, "F4": {"Vzz_1e21_V_per_m2": 15.4, "asymmetry": 0.16}, "F5": {"Vzz_1e21_V_per_m2": 16.8, "asymmetry": 0.03}, "F6": {"Vzz_1e21_V_per_m2": 14.3, "asymmetry": 0.21}, "F7": {"Vzz_1e21_V_per_m2": 17.3, "asymmetry": 0.02}, "F8": {"Vzz_1e21_V_per_m2": 16.9, "asymmetry": 0.05}}}, "structure": {"cell": {"a": 5.136, "b": 5.839, "c": 9.283, "alpha": 96.21, "beta": 93.19, "gamma": 91.55}, "sites": [["Cd", "1a", 0, 0, 0], ["Sb", "2i", 0.4499, 0.6887, 0.7345], ["H", "2i", 0.0359, 0.7656, 0.4676], ["H", "2i", 0.0974, 0.7827, 0.2501], ["F", "2i", 0.0481, 0.1894, 0.6189], ["F", "2i", 0.1701, 0.7767, 0.1546], ["F", "2i", 0.1317, 0.6798, 0.617], ["F", "2i", 0.2413, 0.2785, 0.1351], ["F", "2i", 0.2874, 0.5146, 0.8639], ["F", "2i", 0.3254, 0.957, 0.8502], ["F", "2i", 0.3934, 0.1105, 0.3801], ["F", "2i", 0.4187, 0.5717, 0.3681]], "relaxed_in": "r²SCAN+rVV10", "starting_structure": "a guess, made by putting other elements into another crystal's structure, and relaxing or resizing it with learned potentials"}, "ground_state": {"method": "r²SCAN+rVV10", "program": "dft", "energy_above_hull_meV_per_atom": 0, "magnetic_order": "none"}, "notes_on_the_results": {"notes": ["By Löwdin's projections, Sb's p orbital along the axis of Vzz holds 0.48 electrons, and the two across it 0.49 each on average. These counts move charge from anions to cations, so they compare only between sites with like neighbours, and to about 0.03 electron. In our tests an imbalance of under 0.2 electron followed the gradient poorly."]}, "run_times": {"this_property": ["r²SCAN+rVV10 single point with electric field gradients (23 atoms, 150 k-points): 23 s on 16 vCPUs (Intel Xeon).", "r²SCAN+rVV10 single point (23 atoms, 150 k-points): 11 s on 16 vCPUs (AMD EPYC).", "Together these used 9.1 vCPU-minutes."]}}